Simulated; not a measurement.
{"formula": "LaS", "space_group": "Fm-3m", "property": "the optical frequencies, with the atoms that move in each", "method": {"name": "lattice dynamics at Γ, starting from the crystal as relaxed in optB88-vdW", "program": "VASP 6.6.1", "run_in": "optB88-vdW", "as_run": ["VASP calculated the vibrations at Γ from displacements in optB88-vdW, for the relaxed crystal."], "in_general": "The harmonic frequencies at the zone centre of the primitive cell are calculated in the ground state's own method and magnetic order, for a metal or an insulator. They leave out the longitudinal shift, anharmonicity and the rest of the zone, so they can't show that a crystal is stable. Against 15 or more crystals' measurements, r²SCAN's and HSE06's highest frequency was typically 2 or 3% off, more if soft. Our DFT code gives the force constants, or VASP the forces on displaced atoms, from which our own scripts take them. The scripts impose the crystal's symmetry and the acoustic sum rule, and find the modes."}, "notes": ["VASP calculated the vibrations at Γ from displacements in optB88-vdW, for the relaxed crystal."], "structure": {"cell": {"a": 5.88}, "sites": [["La", "4a", 0, 0, 0], ["S", "4b", 0.5, 0.5, 0.5]], "relaxed_in": "optB88-vdW", "starting_structure": "a measured one from the Crystallography Open Database"}, "values": {"lowest_optical_vibration_at_Γ_in_cm⁻¹": 259, "highest_vibration_at_Γ_without_the_longitudinal_shift_in_cm⁻¹": 259}, "notes_on_the_results": {"notes": ["Optical vibrations at Γ in cm⁻¹: 259 (×3). Its kinetic energy is 81% S and 19% La.", "Each element's frequency in cm⁻¹, if one of its atoms moved in every primitive cell, all in step, with the other atoms held, as a root mean square over sites and directions: La 112 and S 233. The root mean square of all the frequencies at Γ, with the three acoustic ones as zero, is 183 cm⁻¹."]}, "run_times": {"this_calculation": ["VASP, optB88-vdW forces in one displaced cell for Γ phonons, 2 runs (2 atoms, 16×16×16 k-mesh): 66 to 69 s each on 16 vCPUs (Intel Xeon)."]}}